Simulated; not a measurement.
{"material": "amorphous Sr₀.₈Zr₀.₂O₀.₈₇N₀.₂₂ on Si₃Ge", "family": "amorphous insulators on silicon, germanium and other cubic channels", "design": {"channel": "Si3Ge", "host": "Sr", "guest": "Zr", "share": 0.2, "nitrogen": 0.2}, "what": "one periodic stack of amorphous Sr₀.₈Zr₀.₂O₀.₈₇N₀.₂₂ and Si₃Ge(001), with two interfaces", "formula": "Sr44Zr11Ge24N14O61Si64", "method": "A stack is periodic, with two abrupt interfaces on Si₃Ge(001), and has no native oxide, interlayer, hydrogen or fixed charge. The insulator has just enough extra anions to take the electrons of the faces' cut bonds. The channel is an unstrained, ordered cell of eight atoms, and not a random alloy. The insulator was melted and quenched between the faces by the learned potential PET-MAD, with every mass set to 25 u, under restraints that keep the channel whole, its back bonds free of anions, the anions apart and the film unpolarised. Then r²SCAN relaxed it for up to about eight steps at one k-point, with the channel's inner planes held, and lined up the two sides by the potentials at their atoms. The insulator's edges are medians over 5 cells of the glass alone, which PET-MAD quenched and r²SCAN relaxed. They are from PBE0 with 1/ε∞ of exact exchange, in one snapshot of PET-MAD's zero-point and 300 K vibrations. The channel's edges are HSE06's at r²SCAN's lattice, with the valence edge raised as spin–orbit coupling raises r²SCAN's. The code is our DFT code, but for the channel's lattice and spin–orbit shift and the glass's ε∞, which are VASP's.", "check_against_measurements": {"summary": "This method failed its check, against internal photoemission from one group on 12 channels and photoemission from seven groups on silicon. Between channels, a change in the insulator's conduction edge over the channel's valence edge was 0.68 eV off (root mean square), where 0.5 was allowed and predicting no change gives 0.70. A change of insulator was 0.69 eV off for electrons, against 0.64, and 0.87 for holes, against 0.92. Without silica, both were about twice as far off as predicting no change. Against internal photoemission, the conduction edges of insulators other than silica lay 0.5 eV too low on silicon, on average, and 0.5 eV too high on germanium. Barriers for holes were 0.7 eV too high on average, and Al₂O₃'s and HfO₂'s on silicon 0.9 to 2.3 eV too high. Nine of the alloy channels weren't compared, SiGe among them. The channel's gap, which the barrier for electrons subtracts, is unchecked, as are the density, the permittivity and the bonds.", "properties": {}}, "caveats": ["The potential feels no long-range field, and it sets where the ions near the interface end up, and so the interface's dipole. Melting eight pairs again in r²SCAN moved their mean barriers by up to 0.7 eV, and the standard errors leave that out.", "A stack has a gap if r²SCAN gives it over 0.3 eV at its one k-point. The others are averaged in, and the mean is unsound if they are the majority.", "By our own rule, a cell is partly crystallised if its cations' strongest Bragg peak is over half a perfect crystal's. Glassy ones have 0.15 to 0.4 of it, and some lie between.", "The hybrid's gaps of these glasses can miss those of real films by about 2 eV either way. Silica's is 9.9 eV against a measured 8.9 (Afanas'ev and Stesmans, 2000)."], "this_stack": {"electron_barrier_ev": null, "hole_barrier_ev": null, "r2scan_gap_at_one_k_point_ev": 0.279}, "mean_of_all_stacks": {"electron_barrier_ev": null, "hole_barrier_ev": null, "percent_with_a_gap": 40.0}, "partly_crystallised": false, "strongest_bragg_peak_of_the_cations": 0.322, "mean_atom_of_the_channel_faces": {"bonds_to_insulator_anions": 1.938, "bonds_to_insulator_cations": 0.0, "bonds_along_the_face": 0.0, "share_with_under_four_bonds": 0.062}, "largest_force_left_ev_angstrom": 1.003, "quench_ps": 13.8, "structure_from_learned_potential": {"lattice_angstrom": [[10.99, 0.0, 0.0], [0.0, 10.99, 0.0], [0.0, 0.0, 36.217]], "sites_fractional": [["Si", 0.9699, 0.9854, 0.3801], ["Si", 0.2723, 0.2592, 0.3827], ["Si", 0.9784, 0.4828, 0.3769], ["Si", 0.2766, 0.7731, 0.3831], ["Si", 0.4838, 0.9813, 0.3826], ["Si", 0.7669, 0.2733, 0.3819], ["Si", 0.4872, 0.4787, 0.3847], ["Si", 0.7782, 0.76, 0.3815], ["Ge", 0.1253, 0.3662, 0.3431], ["Si", 0.3799, 0.1219, 0.3431], ["Ge", 0.1253, 0.8751, 0.3449], ["Si", 0.379, 0.6255, 0.3452], ["Ge", 0.6229, 0.3739, 0.3436], ["Si", 0.8688, 0.1277, 0.3429], ["Ge", 0.6247, 0.8683, 0.3452], ["Si", 0.8797, 0.6286, 0.3406], ["Si", 0.9981, 0.2464, 0.3039], ["Ge", 0.2499, 0.0023, 0.3043], ["Si", 0.0039, 0.7522, 0.3037], ["Ge", 0.251, 0.5017, 0.3051], ["Si", 0.4997, 0.2477, 0.3043], ["Ge", 0.7463, 0.9986, 0.3044], ["Si", 0.4997, 0.7467, 0.305], ["Ge", 0.749, 0.5017, 0.3038], ["Si", 0.1236, 0.1264, 0.2655], ["Si", 0.3764, 0.3736, 0.2655], ["Si", 0.1236, 0.6264, 0.2655], ["Si", 0.3764, 0.8736, 0.2655], ["Si", 0.6236, 0.1264, 0.2655], ["Si", 0.8764, 0.3736, 0.2655], ["Si", 0.6236, 0.6264, 0.2655], ["Si", 0.8764, 0.8736, 0.2655], ["Si", 0.9986, 0.0014, 0.2284], ["Si", 0.2514, 0.2486, 0.2284], ["Si", 0.9986, 0.5014, 0.2284], ["Si", 0.2514, 0.7486, 0.2284], ["Si", 0.4986, 0.0014, 0.2284], ["Si", 0.7514, 0.2486, 0.2284], ["Si", 0.4986, 0.5014, 0.2284], ["Si", 0.7514, 0.7486, 0.2284], ["Ge", 0.1236, 0.3736, 0.1905], ["Si", 0.3764, 0.1264, 0.1905], ["Ge", 0.1236, 0.8736, 0.1905], ["Si", 0.3764, 0.6264, 0.1905], ["Ge", 0.6236, 0.3736, 0.1905], ["Si", 0.8764, 0.1264, 0.1905], ["Ge", 0.6236, 0.8736, 0.1905], ["Si", 0.8764, 0.6264, 0.1905], ["Si", 0.9986, 0.2486, 0.1517], ["Ge", 0.2514, 0.0014, 0.1517], ["Si", 0.9986, 0.7486, 0.1517], ["Ge", 0.2514, 0.5014, 0.1517], ["Si", 0.4986, 0.2486, 0.1517], ["Ge", 0.7514, 0.0014, 0.1517], ["Si", 0.4986, 0.7486, 0.1517], ["Ge", 0.7514, 0.5014, 0.1517], ["Si", 0.1236, 0.1264, 0.1138], ["Si", 0.3764, 0.3736, 0.1138], ["Si", 0.1236, 0.6264, 0.1138], ["Si", 0.3764, 0.8736, 0.1138], ["Si", 0.6236, 0.1264, 0.1138], ["Si", 0.8764, 0.3736, 0.1138], ["Si", 0.6236, 0.6264, 0.1138], ["Si", 0.8764, 0.8736, 0.1138], ["Si", 0.9933, 0.0036, 0.0752], ["Si", 0.2524, 0.2516, 0.0781], ["Si", 0.9995, 0.4963, 0.0752], ["Si", 0.2504, 0.7493, 0.0765], ["Si", 0.5043, 0.9971, 0.0782], ["Si", 0.7589, 0.2468, 0.0743], ["Si", 0.4987, 0.5037, 0.0751], ["Si", 0.7478, 0.7499, 0.0747], ["Ge", 0.1299, 0.3659, 0.037], ["Si", 0.3857, 0.1305, 0.0444], ["Ge", 0.1167, 0.8712, 0.0399], ["Si", 0.3845, 0.6426, 0.0363], ["Ge", 0.6279, 0.3745, 0.0382], ["Si", 0.8863, 0.1296, 0.0313], ["Ge", 0.6149, 0.8744, 0.0355], ["Si", 0.8647, 0.6149, 0.0378], ["Si", 0.0572, 0.2143, 0.9927], ["Ge", 0.2576, 0.0077, 0.0085], ["Si", 0.0055, 0.7234, 0.0028], ["Ge", 0.2447, 0.5223, 0.0011], ["Si", 0.5132, 0.2349, 0.0028], ["Ge", 0.7249, 0.0197, 0.995], ["Si", 0.4549, 0.7991, 0.9926], ["Ge", 0.6991, 0.5344, 0.9968], ["O", 0.7329, 0.245, 0.4251], ["Sr", 0.7494, 0.0359, 0.7547], ["O", 0.6639, 0.3593, 0.5126], ["N", 0.17, 0.925, 0.7381], ["Sr", 0.7898, 0.8666, 0.6645], ["O", 0.326, 0.0019, 0.6451], ["O", 0.4122, 0.2834, 0.5071], ["O", 0.2893, 0.2456, 0.7181], ["O", 0.0045, 0.0483, 0.4194], ["Zr", 0.0064, 0.994, 0.5104], ["O", 0.8891, 0.4829, 0.7913], ["Sr", 0.4761, 0.5482, 0.6699], ["O", 0.7349, 0.9591, 0.9502], ["Sr", 0.7427, 0.5416, 0.8468], ["Sr", 0.9022, 0.7391, 0.5511], ["O", 0.4002, 0.8674, 0.8799], ["Sr", 0.0611, 0.561, 0.8272], ["Sr", 0.2107, 0.2334, 0.5097], ["O", 0.4423, 0.3052, 0.9708], ["O", 0.6992, 0.0078, 0.821], ["O", 0.9571, 0.3058, 0.7058], ["Sr", 0.8672, 0.3512, 0.916], ["Sr", 0.741, 0.4695, 0.4578], ["Sr", 0.2219, 0.0027, 0.4315], ["O", 0.4404, 0.1791, 0.8939], ["O", 0.8218, 0.072, 0.6829], ["Sr", 0.4905, 0.2577, 0.4437], ["N", 0.4908, 0.8661, 0.7544], ["Sr", 0.771, 0.5198, 0.6363], ["O", 0.5485, 0.0451, 0.4181], ["O", 0.6936, 0.7991, 0.5689], ["O", 0.026, 0.5223, 0.4173], ["O", 0.2699, 0.5715, 0.5425], ["N", 0.1637, 0.1105, 0.9789], ["Sr", 0.5602, 0.3559, 0.914], ["Sr", 0.1259, 0.9512, 0.6186], ["O", 0.9306, 0.5809, 0.6821], ["O", 0.3753, 0.3729, 0.3858], ["N", 0.5183, 0.5034, 0.4297], ["Zr", 0.59, 0.8622, 0.5292], ["O", 0.679, 0.2606, 0.7702], ["Sr", 0.7601, 0.0273, 0.4479], ["O", 0.0082, 0.8214, 0.6592], ["N", 0.2521, 0.7269, 0.6247], ["N", 0.2787, 0.9745, 0.8136], ["O", 0.1829, 0.9914, 0.4962], ["Sr", 0.5592, 0.1792, 0.537], ["O", 0.9569, 0.7625, 0.962], ["O", 0.0304, 0.2982, 0.9565], ["O", 0.3099, 0.6592, 0.8376], ["Sr", 0.986, 0.7241, 0.4475], ["O", 0.4476, 0.9283, 0.554], ["Zr", 0.343, 0.4567, 0.8333], ["Sr", 0.1179, 0.9132, 0.9393], ["Sr", 0.9864, 0.7422, 0.7347], ["O", 0.0078, 0.9381, 0.5616], ["Sr", 0.5855, 0.1938, 0.8344], ["N", 0.3831, 0.8746, 0.3982], ["Zr", 0.286, 0.5675, 0.5994], ["O", 0.1428, 0.4207, 0.4814], ["N", 0.2052, 0.4443, 0.6383], ["O", 0.6075, 0.1367, 0.9825], ["Zr", 0.0776, 0.6544, 0.6532], ["Sr", 0.0721, 0.5792, 0.9272], ["O", 0.1216, 0.982, 0.8776], ["N", 0.0671, 0.7922, 0.8127], ["Zr", 0.2299, 0.8374, 0.8563], ["Sr", 0.0756, 0.1162, 0.7187], ["O", 0.5025, 0.7298, 0.5002], ["O", 0.7332, 0.3127, 0.8661], ["Zr", 0.5973, 0.7486, 0.7281], ["Sr", 0.8623, 0.2712, 0.8084], ["Sr", 0.2785, 0.7967, 0.5231], ["Sr", 0.3705, 0.0528, 0.7565], ["Sr", 0.7933, 0.4341, 0.7302], ["O", 0.9064, 0.5178, 0.5088], ["O", 0.4925, 0.4946, 0.8667], ["O", 0.5223, 0.7511, 0.9554], ["O", 0.7309, 0.4841, 0.9498], ["O", 0.1139, 0.6247, 0.9938], ["O", 0.6441, 0.014, 0.5037], ["Sr", 0.4841, 0.4965, 0.5274], ["Sr", 0.0156, 0.2743, 0.4394], ["O", 0.0866, 0.7028, 0.5066], ["O", 0.2095, 0.7263, 0.4212], ["O", 0.873, 0.8746, 0.3941], ["O", 0.7765, 0.8171, 0.7309], ["O", 0.8726, 0.3806, 0.3901], ["Sr", 0.4622, 0.8497, 0.6166], ["Sr", 0.7412, 0.7401, 0.9353], ["O", 0.7488, 0.6974, 0.4214], ["O", 0.6464, 0.4298, 0.6811], ["O", 0.9683, 0.0836, 0.7817], ["O", 0.8917, 0.883, 0.4863], ["Sr", 0.4808, 0.3626, 0.7496], ["N", 0.2386, 0.2261, 0.4267], ["Sr", 0.3897, 0.6562, 0.9071], ["O", 0.2727, 0.5033, 0.9529], ["Sr", 0.2474, 0.5046, 0.4313], ["O", 0.222, 0.3902, 0.8679], ["O", 0.0701, 0.1538, 0.6488], ["O", 0.9314, 0.518, 0.8812], ["Sr", 0.3059, 0.8372, 0.6895], ["O", 0.7207, 0.7548, 0.8677], ["O", 0.1802, 0.7399, 0.9028], ["Sr", 0.4985, 0.9939, 0.9271], ["Sr", 0.5476, 0.8507, 0.829], ["Zr", 0.1104, 0.9539, 0.7895], ["O", 0.088, 0.3582, 0.5546], ["Zr", 0.903, 0.2166, 0.6604], ["Sr", 0.2922, 0.2153, 0.6535], ["Zr", 0.0485, 0.4046, 0.6068], ["N", 0.8749, 0.3275, 0.6155], ["O", 0.5036, 0.5861, 0.7408], ["O", 0.1749, 0.6495, 0.7045], ["Sr", 0.8706, 0.9007, 0.8478], ["Sr", 0.3089, 0.6994, 0.77], ["Sr", 0.8597, 0.32, 0.5396], ["Zr", 0.088, 0.525, 0.522], ["N", 0.5679, 0.7609, 0.6731], ["Sr", 0.2681, 0.1529, 0.8536], ["O", 0.9602, 0.167, 0.4986], ["Sr", 0.1506, 0.4326, 0.7207], ["Sr", 0.2605, 0.2899, 0.9352], ["N", 0.0139, 0.5819, 0.5976], ["Sr", 0.5295, 0.7293, 0.4344], ["O", 0.4642, 0.5393, 0.599], ["O", 0.4051, 0.2961, 0.8103], ["O", 0.2451, 0.4892, 0.7838], ["N", 0.3516, 0.907, 0.9788]]}, "structure_after_r2scan": {"lattice_angstrom": [[10.99, 0.0, 0.0], [0.0, 10.99, 0.0], [0.0, 0.0, 36.217]], "sites_fractional": [["Si", 0.9728, 0.9854, 0.3793], ["Si", 0.2752, 0.2611, 0.3835], ["Si", 0.9809, 0.4813, 0.3765], ["Si", 0.277, 0.7697, 0.3836], ["Si", 0.4869, 0.9787, 0.3832], ["Si", 0.7693, 0.2715, 0.3808], ["Si", 0.4877, 0.4813, 0.3855], ["Si", 0.7809, 0.7611, 0.3812], ["Ge", 0.127, 0.3644, 0.3432], ["Si", 0.3825, 0.1225, 0.3441], ["Ge", 0.1267, 0.8729, 0.3451], ["Si", 0.3805, 0.6246, 0.3455], ["Ge", 0.6224, 0.3748, 0.344], ["Si", 0.8716, 0.1267, 0.3421], ["Ge", 0.6259, 0.8672, 0.3452], ["Si", 0.8821, 0.6285, 0.3407], ["Si", 0.9993, 0.2468, 0.3035], ["Ge", 0.2513, 0.0031, 0.3047], ["Si", 0.0044, 0.7522, 0.3034], ["Ge", 0.2518, 0.5018, 0.3051], ["Si", 0.5, 0.248, 0.3042], ["Ge", 0.7471, 0.9983, 0.3041], ["Si", 0.4998, 0.7468, 0.3048], ["Ge", 0.7499, 0.502, 0.3039], ["Si", 0.1236, 0.1264, 0.2655], ["Si", 0.3764, 0.3736, 0.2655], ["Si", 0.1236, 0.6264, 0.2655], ["Si", 0.3764, 0.8736, 0.2655], ["Si", 0.6236, 0.1264, 0.2655], ["Si", 0.8764, 0.3736, 0.2655], ["Si", 0.6236, 0.6264, 0.2655], ["Si", 0.8764, 0.8736, 0.2655], ["Si", 0.9986, 0.0014, 0.2284], ["Si", 0.2514, 0.2486, 0.2284], ["Si", 0.9986, 0.5014, 0.2284], ["Si", 0.2514, 0.7486, 0.2284], ["Si", 0.4986, 0.0014, 0.2284], ["Si", 0.7514, 0.2486, 0.2284], ["Si", 0.4986, 0.5014, 0.2284], ["Si", 0.7514, 0.7486, 0.2284], ["Ge", 0.1236, 0.3736, 0.1905], ["Si", 0.3764, 0.1264, 0.1905], ["Ge", 0.1236, 0.8736, 0.1905], ["Si", 0.3764, 0.6264, 0.1905], ["Ge", 0.6236, 0.3736, 0.1905], ["Si", 0.8764, 0.1264, 0.1905], ["Ge", 0.6236, 0.8736, 0.1905], ["Si", 0.8764, 0.6264, 0.1905], ["Si", 0.9986, 0.2486, 0.1517], ["Ge", 0.2514, 0.0014, 0.1517], ["Si", 0.9986, 0.7486, 0.1517], ["Ge", 0.2514, 0.5014, 0.1517], ["Si", 0.4986, 0.2486, 0.1517], ["Ge", 0.7514, 0.0014, 0.1517], ["Si", 0.4986, 0.7486, 0.1517], ["Ge", 0.7514, 0.5014, 0.1517], ["Si", 0.1236, 0.1264, 0.1138], ["Si", 0.3764, 0.3736, 0.1138], ["Si", 0.1236, 0.6264, 0.1138], ["Si", 0.3764, 0.8736, 0.1138], ["Si", 0.6236, 0.1264, 0.1138], ["Si", 0.8764, 0.3736, 0.1138], ["Si", 0.6236, 0.6264, 0.1138], ["Si", 0.8764, 0.8736, 0.1138], ["Si", 0.994, 0.0018, 0.0751], ["Si", 0.2525, 0.2509, 0.0776], ["Si", 0.0036, 0.4922, 0.0755], ["Si", 0.2497, 0.7492, 0.0763], ["Si", 0.5043, 0.9966, 0.078], ["Si", 0.7585, 0.2454, 0.0754], ["Si", 0.4962, 0.5071, 0.0751], ["Si", 0.7443, 0.7525, 0.0755], ["Ge", 0.1313, 0.3635, 0.0351], ["Si", 0.3804, 0.1239, 0.0438], ["Ge", 0.1151, 0.868, 0.0387], ["Si", 0.3826, 0.6442, 0.0354], ["Ge", 0.6143, 0.3604, 0.04], ["Si", 0.8838, 0.1293, 0.0322], ["Ge", 0.617, 0.8758, 0.0349], ["Si", 0.8727, 0.6222, 0.0408], ["Si", 0.0477, 0.2113, 0.9932], ["Ge", 0.2537, 0.0025, 0.0066], ["Si", 0.0079, 0.7184, 0.0016], ["Ge", 0.2464, 0.5217, 0.9998], ["Si", 0.5095, 0.2206, 0.0016], ["Ge", 0.7326, 0.017, 0.9948], ["Si", 0.4594, 0.8011, 0.9931], ["Ge", 0.7377, 0.4954, 0.0046], ["O", 0.7365, 0.2403, 0.4238], ["Sr", 0.7244, 0.0466, 0.752], ["O", 0.6718, 0.3523, 0.5088], ["N", 0.1368, 0.9338, 0.7355], ["Sr", 0.7527, 0.88, 0.6522], ["O", 0.2941, 0.0083, 0.647], ["O", 0.4198, 0.2799, 0.5065], ["O", 0.2652, 0.2513, 0.7204], ["O", 0.0093, 0.0465, 0.4187], ["Zr", 0.0168, 0.995, 0.5095], ["O", 0.8498, 0.4811, 0.797], ["Sr", 0.5102, 0.5218, 0.6638], ["O", 0.7684, 0.9582, 0.9509], ["Sr", 0.7077, 0.5483, 0.847], ["Sr", 0.913, 0.7487, 0.5511], ["O", 0.3786, 0.8915, 0.8788], ["Sr", 0.0198, 0.5734, 0.8282], ["Sr", 0.2161, 0.234, 0.5101], ["O", 0.4348, 0.2895, 0.97], ["O", 0.6667, 0.014, 0.8173], ["O", 0.9171, 0.31, 0.7123], ["Sr", 0.8509, 0.3622, 0.9163], ["Sr", 0.7459, 0.4716, 0.4565], ["Sr", 0.2268, 0.0028, 0.431], ["O", 0.4055, 0.196, 0.8943], ["O", 0.7965, 0.0867, 0.6703], ["Sr", 0.4998, 0.2552, 0.4443], ["N", 0.4518, 0.8431, 0.75], ["Sr", 0.7828, 0.529, 0.6253], ["O", 0.5517, 0.0371, 0.4196], ["O", 0.7074, 0.8037, 0.5744], ["O", 0.0296, 0.5166, 0.4173], ["O", 0.2809, 0.5641, 0.5407], ["N", 0.1536, 0.1069, 0.9785], ["Sr", 0.5306, 0.3696, 0.914], ["Sr", 0.085, 0.9896, 0.6232], ["O", 0.9599, 0.5409, 0.6652], ["O", 0.376, 0.3756, 0.3869], ["N", 0.5208, 0.5064, 0.4303], ["Zr", 0.6002, 0.8601, 0.5333], ["O", 0.6419, 0.2604, 0.7716], ["Sr", 0.7678, 0.0242, 0.449], ["O", 0.9741, 0.8109, 0.6476], ["N", 0.2536, 0.7233, 0.6197], ["N", 0.2515, 0.9909, 0.8112], ["O", 0.1922, 0.987, 0.4956], ["Sr", 0.5687, 0.1771, 0.5369], ["O", 0.949, 0.7516, 0.962], ["O", 0.0119, 0.291, 0.9565], ["O", 0.2866, 0.6833, 0.8399], ["Sr", 0.992, 0.7118, 0.4509], ["O", 0.4568, 0.9332, 0.5556], ["Zr", 0.3152, 0.4856, 0.8375], ["Sr", 0.056, 0.9353, 0.9375], ["Sr", 0.9706, 0.7791, 0.7195], ["O", 0.0182, 0.9466, 0.5612], ["Sr", 0.5537, 0.2005, 0.8342], ["N", 0.3843, 0.8718, 0.3974], ["Zr", 0.294, 0.5569, 0.5976], ["O", 0.137, 0.4179, 0.4849], ["N", 0.2204, 0.4407, 0.6383], ["O", 0.608, 0.1275, 0.9811], ["Zr", 0.0806, 0.6608, 0.6414], ["Sr", 0.0744, 0.5856, 0.9233], ["O", 0.0897, 0.0015, 0.8758], ["N", 0.048, 0.8039, 0.8137], ["Zr", 0.2035, 0.8587, 0.8573], ["Sr", 0.0576, 0.146, 0.719], ["O", 0.5166, 0.7295, 0.5032], ["O", 0.7034, 0.3202, 0.8691], ["Zr", 0.5832, 0.746, 0.7232], ["Sr", 0.8289, 0.2706, 0.8092], ["Sr", 0.2842, 0.7969, 0.5268], ["Sr", 0.3464, 0.0445, 0.7528], ["Sr", 0.7418, 0.4311, 0.7352], ["O", 0.9091, 0.5293, 0.5089], ["O", 0.4676, 0.519, 0.8696], ["O", 0.5287, 0.7494, 0.9565], ["O", 0.7247, 0.4956, 0.9568], ["O", 0.1106, 0.6163, 0.9915], ["O", 0.6558, 0.006, 0.5058], ["Sr", 0.4923, 0.4919, 0.5257], ["Sr", 0.021, 0.2737, 0.4391], ["O", 0.0972, 0.7008, 0.5092], ["O", 0.2127, 0.7215, 0.4219], ["O", 0.8732, 0.8776, 0.3928], ["O", 0.7522, 0.834, 0.7227], ["O", 0.8736, 0.38, 0.3891], ["Sr", 0.4338, 0.8626, 0.6177], ["Sr", 0.7407, 0.7369, 0.9324], ["O", 0.752, 0.701, 0.4215], ["O", 0.6963, 0.3969, 0.6691], ["O", 0.9355, 0.0877, 0.7823], ["O", 0.9023, 0.8785, 0.4876], ["Sr", 0.4141, 0.38, 0.7558], ["N", 0.2425, 0.2273, 0.4275], ["Sr", 0.3749, 0.6878, 0.9095], ["O", 0.278, 0.5056, 0.9516], ["Sr", 0.2489, 0.5009, 0.4358], ["O", 0.1794, 0.4273, 0.869], ["O", 0.0484, 0.2052, 0.6507], ["O", 0.8969, 0.5445, 0.8855], ["Sr", 0.2911, 0.8315, 0.6893], ["O", 0.6937, 0.7649, 0.8653], ["O", 0.1587, 0.7694, 0.9051], ["Sr", 0.4739, 0.0128, 0.9266], ["Sr", 0.5179, 0.8526, 0.8273], ["Zr", 0.081, 0.9643, 0.7882], ["O", 0.0978, 0.3381, 0.5588], ["Zr", 0.8537, 0.2556, 0.6614], ["Sr", 0.2862, 0.223, 0.6561], ["Zr", 0.0531, 0.3837, 0.6103], ["N", 0.8696, 0.333, 0.6087], ["O", 0.5521, 0.5595, 0.7317], ["O", 0.1492, 0.6653, 0.6986], ["Sr", 0.8403, 0.9103, 0.844], ["Sr", 0.2602, 0.7248, 0.7729], ["Sr", 0.8688, 0.321, 0.5375], ["Zr", 0.0902, 0.5276, 0.5274], ["N", 0.5501, 0.7546, 0.6689], ["Sr", 0.2365, 0.1723, 0.8517], ["O", 0.9666, 0.1644, 0.4966], ["Sr", 0.1124, 0.45, 0.707], ["Sr", 0.2453, 0.2897, 0.9375], ["N", 0.0437, 0.5699, 0.5881], ["Sr", 0.5332, 0.7335, 0.4365], ["O", 0.4732, 0.5214, 0.5958], ["O", 0.3755, 0.319, 0.818], ["O", 0.2508, 0.5093, 0.7838], ["N", 0.3566, 0.9064, 0.9783]]}, "definitions": "The barrier for holes is the channel's valence edge less the insulator's, and that for electrons is the insulator's conduction edge less the channel's. By our own rule, the glass's valence edge passes over one filled level for every 20 anions, which in oxides usually puts it 0.2 to 0.7 eV under the highest, and with nitrogen can put it further. Its conduction edge passes over up to as many empty levels that are spread over fewer than ten atoms.", "notes_on_the_results": {"why_null": "Most of this design's stacks have no gap, so charge can cross their interfaces and pin the line-up. The mean barriers are left null, as are those of each stack with no gap."}, "run_times": ["r²SCAN and HSE06 on the channel's crystal in our DFT code (8 atoms): 120 s on 16 vCPUs (Intel Xeon).", "melt, quench and vibrations of the glass with PET-MAD, 6 runs (96 atoms): 698 to 1,568 s each on 4 vCPUs (AMD EPYC, Intel Xeon).", "r²SCAN relaxation of the glass in our DFT code, with no result: 223 s on 16 vCPUs (AMD EPYC).", "r²SCAN relaxation of the glass in our DFT code, 5 runs (96 atoms): 232 to 1,030 s each on 16 vCPUs (AMD EPYC, Intel Xeon).", "levels of the glass in our DFT code, once with HSE06 and twice with dielectric-dependent PBE0, 5 runs (96 atoms): 337 to 606 s each on 16 vCPUs (AMD EPYC, Intel Xeon).", "melt and quench of the insulator on the channel with PET-MAD, 10 runs (218 atoms): 404 to 1,554 s each on 16 vCPUs (AMD EPYC, Intel Xeon).", "r²SCAN relaxation of the stack in our DFT code, 10 runs (218 atoms): 232 to 1,118 s each on 16 vCPUs (AMD EPYC, Intel Xeon)."]}